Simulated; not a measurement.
{"kind": "the pinning of a ferroelectric domain wall by a point defect", "material": "Hf₀.₅Zr₀.₅O₂ (ordered, in planes that alternate along c)", "phase": "the polar orthorhombic phase (Pca2₁), with its long axis a, its polar and spacer layers of oxygen stacked along b, and its polar axis c. Its non-polar parent is taken as the cubic fluorite", "condition": "a bulk crystal strained across its polar axis, by +1% in both directions, with c relaxed, as in a film", "wall": "180° wall on (010), with the tetragonal pattern reversed and the polar layers in register, which is locally Pbca", "domains": "B is A under the operation (a,b,−c) about a cation's site of the cubic fluorite. The tetragonal pattern is the oxygen columns' alternating shift along a.", "route": "As the wall moves, the threefold oxygens pass through the cations' plane, into the next tetrahedron along c. A layer that is half switched shears towards the monoclinic phase, and isn't counted as a form of this wall.", "defect": "a vacancy of O, neutral", "site": "at (0.25, 0.25, 0.25) of the non-polar parent's cell. The oxygen's site has 4 cation neighbours in A and 4 in B", "method": "Plane-wave PAW DFT at 0 K, with no applied field and no zero-point energy, in our DFT code, whose builds are named with the runs below. The main method is r²SCAN+rVV10, on whose forces the structures were relaxed. The periodic cell has 168 sites and two walls, and is 36 Å long. Its vectors are held at the clean cell's, midway through a step. The defect repeats every 7.3 Å along the wall, one to 53 Å², and every energy is for that area. One wall was put at 4 places, 5.1 Å apart. At each, the defect began on its own site, wherever the switching had carried that, and its diffusion wasn't searched. Deep in a domain the defect lies 10.2 Å or more from either wall. Each time DFT relaxed it, the learned potential PET-MAD then relaxed 11 shaken copies, and DFT tried the lowest other forms that it found, and those from the wall's other places, if any. PET-MAD also relaxed up to 20 starts each time with one nearby oxygen moved by about 1 Å. DFT tried up to three low forms from those, and any like forms from the other places, short of a hop, which lowered none of the structures. A wall's stated distance leaves out any slide or lean of under a fifth of a step. At its lowest place, the host's moves and any empty site count from a clean cell whose wall lies only about there, which can shift them by 0.1 Å or more. A climbing elastic band joins each place to the next. It began on the clean wall's path, and on another too where PET-MAD found a lower one from other orders of the moving rows. The values in r²SCAN, PBEsol, LDA and HSE06 are single points on the main method's structures, stretched to each one's own lattice, which tend to agree better than separate relaxations would. Our DFT code's energies are on a shifted 2×2×1 k-mesh, at a cutoff of 540 eV (510 in HSE06). Its search for lower electronic states was on for each of those points. They began as closed shells, and all of the main method's were also tested with spin.", "numerical_checks": "For 55 cases in AlN, GaN and ZnO, a cell of 1.5 or 2 times the area, with longer columns, changed 54 bindings by 0.012 eV on average (7% of their mean size, and 0.15 eV at most, though some under 0.04 eV rose by half or more), and one by 0.22 eV, or 46% (GaN's N vacancy with a charge of +3, which took another form in the wider cell). But the barrier through the defect, less the clean wall's, fell in 46 of the 47 that have one, on average by about 100% of its mean size, and in nine enough to change its sign. For three defects in PbTiO₃, at 2.25 times the area, those two changes were 27% and 87%. For six at HfO₂'s Pbca wall, at twice the area, they were 7% and 104%, and for a charged vacancy the second changed sign. At another of HfO₂'s (010) walls three bindings fell by 8 to 38%, most for a charged vacancy that had held the wall partway through a step. So barriers, and such bindings, hold only for the cell that is named. Other walls of fluorites, and the niobates, hadn't been compared so. In 16 cases VASP's bindings on the same structures differed by 4% on average. Three times as many shaken copies changed none of 15 defects in AlN, HfO₂ and PbTiO₃ by over 1 meV, but shakes can miss a lower form altogether. Only fluorites can have had such starts, and the method says if they did. ", "series": ["The 180° wall on (010), with the tetragonal pattern reversed and the polar layers in register, which is locally Pbca, moving so that the threefold oxygens pass through the cations' plane, into the next tetrahedron along c, in Hf₀.₅Zr₀.₅O₂ (ordered, in planes that alternate along c), a bulk crystal strained across its polar axis, by +1% in both directions, with c relaxed, as in a film, with a defect at (0.25, 0.25, 0.25) of the non-polar parent's cell, in a supercell of 168 sites, changing the defect", "The 180° wall on (010), with the tetragonal pattern reversed and the polar layers in register, which is locally Pbca, moving so that the threefold oxygens pass through the cations' plane, into the next tetrahedron along c, in Hf₀.₅Zr₀.₅O₂ (ordered, in planes that alternate along c), with a vacancy of O, neutral, at (0.25, 0.25, 0.25) of the non-polar parent's cell, changing the biaxial strain"], "lab_check": "No measured wall energy, barrier or binding energy was found for HfO₂ or ZrO₂, so these values are unchecked. Of the first twelve 180° walls calculated in Hf₀.₅Zr₀.₅O₂, the main method's lowest is the one that is locally Pbca, which is the one that has been imaged (PMC8814215). That is a weak test, since earlier calculations agree. A preprint's line scans find more La at two of HfO₂'s walls than in the domains (arXiv:2603.15041), and our mark, set beforehand, was that La paired with a vacancy binds by over 0.05 eV at more than half of the walls. It does so at four of the six that were calculated, one of them by only 0.07 eV, and the other two give no binding, since the vacancy hops. That too is weak, as it tests only a sign, and our rule for telling a hop was settled after those runs.", "frame": "The wall lies in the xy plane, with the domain A above it and B below, and a step moves it upwards, so that B grows. From the non-polar parent, A's cations are shifted against its anions towards +x, and B's towards −x, and at a 90° wall both towards +z as well. A row is a line of atoms along x.", "meanings": "The binding energy is how far the lowest of the wall's places lies below the defect deep in the domain that it prefers. It's about zero or negative for a defect that repels the wall. It's counted from the named site, and another may be far lower even in a domain. The highest climb is the largest rise from any place to a later one as the wall passes, where steps beyond those calculated are taken to have the clean barrier.", "binding_energy_eV": {"r²SCAN+rVV10": 0.009, "r²SCAN": 0.015, "PBEsol": 0.016, "LDA": 0.011, "HSE06": 0.014}, "energy_deep_in_B_less_that_deep_in_A_eV": {"r²SCAN+rVV10": -0.019, "r²SCAN": -0.017, "PBEsol": -0.023, "LDA": -0.027, "HSE06": -0.016}, "clean_wall's_barrier_eV": {"r²SCAN+rVV10": 0.78, "r²SCAN": 0.82, "PBEsol": 0.762, "LDA": 0.783, "HSE06": 0.897}, "barrier_of_the_step_through_the_defect_upwards_and_downwards_eV": {"r²SCAN+rVV10": [0.823, 0.818], "r²SCAN": [0.866, 0.856], "PBEsol": [0.799, 0.789], "LDA": [0.817, 0.812], "HSE06": [0.939, 0.93]}, "highest_climb_to_pass_the_defect_upwards_and_downwards_eV": {"r²SCAN+rVV10": [0.823, 0.818], "r²SCAN": [0.866, 0.856], "PBEsol": [0.799, 0.801], "LDA": [0.817, 0.821], "HSE06": [0.939, 0.93]}, "agreement": "Every method puts the defect's binding energy to the wall within 0.02 of zero. The methods agree on the sign of the barrier of the step through the defect, as the mean of its two directions, less the clean wall's, and span 24% of the largest value. The methods agree on the sign of the highest climb to pass the defect, in the harder direction, less the clean wall's barrier, and span 19% of the largest value.", "as_the_wall_passes": {"states": ["defect deep in A", "wall 5.1 Å below the defect", "top of band 1", "wall 0.0 Å below the defect", "top of band 2", "wall 5.1 Å above the defect", "top of band 3", "wall 10.2 Å above the defect", "defect deep in B"], "energies_eV": {"r²SCAN+rVV10": [0.0, -0.01, 0.728, -0.028, 0.794, -0.023, 0.767, -0.019, -0.019], "r²SCAN": [0.0, -0.011, 0.766, -0.032, 0.834, -0.022, 0.809, -0.016, -0.017], "PBEsol": [0.0, -0.011, 0.693, -0.04, 0.759, -0.03, 0.742, -0.024, -0.023], "LDA": [0.0, -0.01, 0.713, -0.038, 0.779, -0.033, 0.761, -0.028, -0.027], "HSE06": [0.0, -0.011, 0.844, -0.031, 0.909, -0.021, 0.887, -0.016, -0.016]}}, "in_r²SCAN+rVV10": {"clean_wall_energy_mJ_per_m2": -9, "single_domain": {"lattice_Å": {"a": 5.303, "b": 5.089, "c": 5.032}, "tensile_stress_GPa": {"a": 4.4, "b": 4.6, "c": 0.0}, "change_of_polarisation_as_the_wall_passes_by_Berry_phases_µC_per_cm2": 136.8}, "deep_in_A": {"a vacancy of O": {"distances_of_the_nearest_counter_ions_from_the_empty_site_Å": [2.07, 2.11, 2.25, 2.34]}, "furthest_move_of_a_host_atom": "O, by 0.09 Å"}, "deep_in_B": {"a vacancy of O": {"distances_of_the_nearest_counter_ions_from_the_empty_site_Å": [2.09, 2.13, 2.24, 2.31]}, "furthest_move_of_a_host_atom": "O, by 0.09 Å"}, "at_the_lowest_of_the_wall's_places": {"a vacancy of O": {"distances_of_the_nearest_counter_ions_from_the_empty_site_Å": [2.15, 2.16, 2.21, 2.23]}, "furthest_move_of_a_host_atom": "O, by 0.08 Å"}}, "from_the_last_filled_level_to_the_first_empty_one_on_the_k-mesh_deep_in_A_deep_in_B_and_at_the_lowest_place_eV": {"r²SCAN+rVV10": [1.76, 1.77, 1.85], "HSE06": [2.4, 2.41, 2.49], "with_the_walls_and_no_defect": {"r²SCAN+rVV10": 4.58, "HSE06": 5.7}}, "structure_in_r²SCAN+rVV10": {"about": "The atoms within 3.9 Å of the defect at the lowest of the wall's places, in Å from it.", "atoms": ["Hf -1.273 1.451 0.947", "Zr 1.239 1.099 -1.391", "Hf -1.238 -1.196 -1.380", "Zr 1.247 -1.569 0.971", "O -2.435 -0.109 0.020", "O 2.454 -0.098 0.008", "O 0.616 -0.725 -2.328", "O -0.029 2.498 -0.408", "O -0.606 0.533 2.634", "O -0.025 -2.754 -0.428", "O -0.639 -2.093 1.949", "O -1.904 0.558 -2.388", "O 1.898 1.938 1.934", "O 1.892 -0.727 2.718", "O 2.507 -2.643 -0.432", "O 2.502 2.664 -0.419", "O -2.531 -2.639 -0.419", "O -2.525 2.661 -0.432", "O 0.614 1.931 -3.158", "O -0.629 3.220 1.956"]}, "run_times": ["r²SCAN+rVV10 relaxation of the unit cell in our DFT code, with starts or steps proposed by the learned potential PET-MAD, and its Berry phases, 2 runs (12 atoms): 55 to 118 s each on 8 vCPUs (AMD EPYC).", "r²SCAN+rVV10 relaxations and elastic bands of a clean wall in our DFT code, with starts or steps proposed by the learned potential PET-MAD and a rough term for long-range fields (84 atoms): 1,960 s on 16 vCPUs (AMD EPYC).", "r²SCAN+rVV10 single points in our DFT code, with a search for lower electronic states, 3 runs (84 to 168 atoms): 310 to 6,559 s each on 16 vCPUs (AMD EPYC, Intel Xeon).", "r²SCAN+rVV10 relaxations and elastic bands of the clean wall in the defect's cell, in our DFT code, with starts or steps proposed by the learned potential PET-MAD (168 atoms): 2,421 s on 16 vCPUs (AMD EPYC).", "r²SCAN+rVV10 relaxations of the defect with the wall at one place, in our DFT code, with starts or steps proposed by the learned potential PET-MAD, 6 runs (167 atoms): 249 to 571 s each on 16 vCPUs (AMD EPYC, Intel Xeon).", "r²SCAN+rVV10 relaxations in our DFT code, where the defect's forms at the wall's places differed, from each other's: 8 s on 16 vCPUs (Intel Xeon).", "a search by the learned potential PET-MAD for forms of the defect with one anion moved far, and r²SCAN+rVV10 relaxations in our DFT code of any low ones, 6 runs (167 atoms): 377 to 688 s each on 16 vCPUs (AMD EPYC, Intel Xeon).", "r²SCAN+rVV10 elastic bands of one step of the wall, in our DFT code, with starts or steps proposed by the learned potential PET-MAD, 3 runs (167 atoms): 1,516 to 3,304 s each on 16 vCPUs (AMD EPYC, Intel Xeon).", "r²SCAN relaxation of the unit cell in our DFT code, with starts or steps proposed by the learned potential PET-MAD, and its Berry phases, 2 runs (12 atoms): 61 to 97 s each on 8 vCPUs (AMD EPYC).", "r²SCAN single points in our DFT code, with a search for lower electronic states, 2 runs (167 to 168 atoms): 679 to 1,708 s each on 16 vCPUs (Intel Xeon).", "PBEsol relaxation of the unit cell in our DFT code, with starts or steps proposed by the learned potential PET-MAD, and its Berry phases, 2 runs (12 atoms): 62 to 91 s each on 8 vCPUs (AMD EPYC).", "PBEsol single points in our DFT code, with a search for lower electronic states, 2 runs (167 to 168 atoms): 178 to 397 s each on 16 vCPUs (AMD EPYC, Intel Xeon).", "LDA relaxation of the unit cell in our DFT code, with starts or steps proposed by the learned potential PET-MAD, and its Berry phases, 2 runs (12 atoms): 55 to 94 s each on 8 vCPUs (AMD EPYC).", "LDA single points in our DFT code, with a search for lower electronic states, 2 runs (167 to 168 atoms): 146 to 389 s each on 16 vCPUs (AMD EPYC, Intel Xeon).", "HSE06 relaxation of the unit cell in our DFT code, with starts or steps proposed by the learned potential PET-MAD, 2 runs (12 atoms): 60 to 105 s each on 8 vCPUs (AMD EPYC).", "HSE06 single points in our DFT code, with a search for lower electronic states, 2 runs (167 to 168 atoms): 97 to 172 s each on one H100."]}